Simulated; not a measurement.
{"formula": "Pd5PtSb2", "space_group": "Pbam", "property": "Mössbauer parameters", "of": {"nucleus": "121Sb"}, "method": {"name": "r²SCAN", "program": "dft", "known_error": "In our tests its isomer shifts missed 16 measured ones by 0.5 mm/s on average, and its quadrupole couplings missed 83 measured ones of various elements, three of them Sb's, by 10% in the median."}, "notes": ["The parameters are for atoms at rest. Velocities are for the γ ray of 37.13 keV. The coupling is eQVzz, for the ground level's tabulated quadrupole moment Q of −543 mb (Stone, IAEA, INDC(NDS)-0833, 2021).", "The isomer shift is against InSb, from the density at the nucleus by a straight line that is fitted to the measured shifts of 16 sites. In our tests that line put InSb itself at +0.47 mm/s, and not at zero. How well it ranks similar crystals hasn't been tested.", "Spin–orbit coupling is left out, which can move the gradients at and beside Pt and Sb. In our tests it moved some heavy elements' by next to nothing, and Bi's in Bi₂Se₃ by over half."], "caution": "Some of these results are doubtful; see the notes after them.", "structure": {"cell": {"a": 5.692, "b": 11.382, "c": 4.029}, "sites": [["Pd", "2a", 0, 0, 0], ["Pd", "4g", -0.0009, 0.2506, 0], ["Pd", "4h", 0.246, 0.1265, 0.5], ["Pt", "2c", 0, 0.5, 0], ["Sb", "4h", 0.2461, 0.3757, 0.5]], "relaxed_in": "r²SCAN", "starting_structure": "a calculated one from the Alexandria database"}, "values": {"sites": {"Sb": {"isomer_shift_mm_per_s": 0.7, "quadrupole_coupling_mm_per_s": -0.35, "Vzz_1e21_V_per_m2": 0.79, "asymmetry": 0.18, "Vzz_axis": "at 32° to its shortest bond (to Pd)"}}}, "ground_state": {"method": "r²SCAN", "program": "dft", "energy_above_hull_meV_per_atom": 83, "magnetic_order": "none"}, "notes_on_the_results": {"notes": ["At Sb, a coarser mesh of k-points changes the quadrupole coupling by 0.08 mm/s.", "By Löwdin's projections, Sb's valence shell holds 1.63 s and 3.14 p electrons, of which the p orbital along the axis of Vzz holds 1.04 electrons, and the two across it 1.05 each on average. These counts move charge from anions to cations, so they compare only between sites with like neighbours, and to about 0.03 electron. In our tests an imbalance of under 0.2 electron followed the gradient poorly. In a few test crystals an s electron was worth about −19 mm/s of shift, and a p electron +1."]}, "run_times": {"this_property": ["r²SCAN single point with electric field gradients, 2 runs (16 atoms): 27 s (324 k-points) and 39 s (704 k-points) on 16 vCPUs (Intel Xeon).", "r²SCAN single point (16 atoms, 324 k-points): 35 s on 16 vCPUs (Intel Xeon).", "Together these used 27 vCPU-minutes."]}}